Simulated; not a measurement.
{"formula": "Ba3MgGeN4", "space_group": "Pnna", "property": "spin–orbit splittings at the band edges", "method": {"name": "r²SCAN with spin–orbit coupling", "program": "dft", "known_error": "In our tests on 11 semiconductors with no atom heavier than tellurium, r²SCAN's split-off energies were typically 5% under the measured ones (in Carrier and Wei, arXiv:cond-mat/0403409), while its gaps are usually too narrow, and its spin splittings have had only one test against measurement (Sakano et al., arXiv:1205.3005)."}, "notes": ["The bands, and so the gap, were made self-consistent with spin–orbit coupling, with no atom moved.", "The crystal has an inversion, which with time reversal keeps every level twofold, so no band's spins are split.", "Coordinates of k are in the reciprocal axes of the conventional cell.", "The remaining notes are on the crystal's structure and ground state.", "The gap in r²SCAN is typically 20 to 30% too narrow, by our tests."], "values": {"r²SCAN_gap_without_the_coupling_eV": 1.83, "r²SCAN_gap_with_the_coupling_eV": 1.82, "valence_top_at": "zone-boundary point k = (0, 0.5, 0.5)", "conduction_bottom_at": "Γ", "valence_spin_splitting_meV": 0, "valence_spin_splitting_coefficient_α_eV_Å": 0, "conduction_spin_splitting_meV": 0, "conduction_spin_splitting_coefficient_α_eV_Å": 0}, "structure": {"cell": {"a": 6.217, "b": 10.576, "c": 10.141}, "sites": [["Ba", "4c", 0.25, 0, 0.0904], ["Ba", "8e", 0.1147, 0.1558, 0.41], ["Mg", "4d", 0.6618, 0.25, 0.25], ["Ge", "4c", 0.25, 0, 0.7666], ["N", "8e", 0.0282, 0.0838, 0.6661], ["N", "8e", 0.1315, 0.6352, 0.6334]], "relaxed_in": "r²SCAN", "starting_structure": "a calculated one from the Materials Project"}, "ground_state": {"method": "r²SCAN", "program": "dft", "energy_above_hull_meV_per_atom": 0, "magnetic_order": "none"}, "notes_on_the_results": {"notes": ["Without the coupling, neither edge is a threefold level that lies clear of the other bands, so no split-off energy is given."]}, "run_times": {"this_property": ["r²SCAN+SOC single point with band energies (36 atoms, 16 k-points, with a search for the band edges over many further k-points): 45 s on 16 vCPUs (AMD EPYC)."]}}